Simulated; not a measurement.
{"material": "amorphous Si₆₄P₂₀B₉Al₇ oxide", "nominal_atomic_percent": {"Al": 2.32, "B": 2.98, "O": 66.89, "P": 6.62, "Si": 21.19}, "how_its_cells_were_made": "The learned potential PET-MAD-S 1.6 cooled 6 melts of about 100 atoms (starting temperature 4200 to 4500 K) at 120 K/ps, with its pressure corrected to DFT's, to 45% of their starting temperature, and then to 300 K in a few ps. VASP, in r²SCAN+rVV10 without spin, then relaxed each glass's atoms and volume at 0 K. Springs kept the hot anions from pairing. So fast a quench leaves more disorder than a real glass has, and the composition may really crystallise or unmix.", "caution": "Some of these results are doubtful; see the notes after them.", "cell": "Number 3 of 6. One cell's values scatter about the glass's.", "atoms_in_the_cell": {"Al": 2, "B": 3, "O": 67, "P": 7, "Si": 21}, "structure": {"method": "A learned potential's quench, last relaxed in r²SCAN+rVV10 by our DFT code.", "cubic_cell_side_angstrom": 11.238, "positions_angstrom": {"Al": [[8.97, 2.76, 10.15], [7.6, 7.27, 5.1]], "B": [[5.11, 6.6, 9.7], [4.66, 6.51, 2.53], [1.97, 8.62, 1.04]], "O": [[6.67, 9.73, 2.86], [5.75, 5.61, 10.39], [7.53, 6.32, 0.91], [10.6, 3.29, 9.85], [4.2, 9.69, 4.04], [4.05, 3.64, 0.09], [7.83, 3.33, 3.23], [3.42, 3.45, 6.64], [3.02, 9.53, 8.92], [5.36, 1.93, 7.12], [1.23, 3.85, 5.29], [5.11, 7.73, 2.62], [7.33, 10.92, 9.26], [3.08, 9.28, 0.39], [8.61, 0.32, 2.15], [0.66, 1.15, 8.82], [10.46, 9.9, 3.33], [1.33, 9.81, 1.91], [2.07, 5.76, 6.82], [2.25, 7.58, 1.97], [3.14, 5.09, 9.42], [7.41, 0.52, 6.83], [9.25, 1.11, 10.87], [6.88, 10.71, 0.51], [7.94, 4.04, 10.71], [8.02, 6.43, 9.57], [4.28, 7.48, 10.31], [2.0, 2.92, 10.19], [8.23, 2.14, 8.67], [4.8, 2.91, 3.84], [0.93, 10.19, 7.39], [2.65, 8.23, 6.7], [2.05, 2.9, 3.09], [5.49, 0.17, 5.4], [9.7, 11.22, 7.92], [1.12, 5.31, 3.01], [10.62, 3.38, 3.66], [9.61, 2.73, 1.44], [2.64, 6.89, 4.45], [3.27, 10.7, 6.44], [1.07, 3.53, 7.86], [9.28, 7.76, 2.35], [9.14, 8.12, 4.98], [10.28, 9.69, 0.86], [7.42, 8.7, 10.41], [6.25, 8.38, 5.04], [5.44, 6.86, 8.39], [7.18, 6.22, 6.42], [3.86, 1.76, 1.69], [9.43, 5.2, 2.26], [11.06, 0.57, 1.77], [6.28, 1.02, 2.8], [4.24, 5.37, 2.43], [7.45, 6.36, 3.6], [0.99, 8.16, 0.06], [9.78, 7.87, 10.31], [5.44, 1.55, 10.95], [3.21, 0.88, 4.19], [0.26, 7.61, 3.8], [5.61, 4.38, 7.49], [4.17, 2.85, 8.96], [8.56, 8.48, 8.13], [11.16, 10.05, 9.74], [5.23, 9.9, 10.1], [4.5, 6.31, 6.07], [5.94, 3.19, 1.63], [6.85, 2.25, 5.07]], "P": [[8.49, 7.88, 9.45], [4.92, 2.44, 0.75], [6.71, 10.09, 10.37], [3.27, 3.76, 10.0], [6.33, 1.25, 6.04], [4.63, 3.24, 7.54], [11.15, 10.28, 2.01]], "Si": [[3.8, 9.01, 10.24], [5.75, 6.04, 7.05], [3.95, 10.95, 5.0], [7.32, 5.49, 10.78], [0.66, 2.72, 9.19], [8.36, 6.41, 2.3], [3.47, 2.18, 3.24], [7.08, 11.07, 2.11], [2.46, 9.65, 7.39], [9.32, 3.68, 2.72], [10.93, 8.9, 10.81], [5.57, 8.86, 3.7], [9.6, 1.16, 1.18], [8.26, 0.63, 8.25], [11.21, 10.98, 8.44], [1.57, 6.86, 3.23], [6.35, 2.63, 3.24], [0.93, 3.89, 3.72], [2.98, 6.83, 6.0], [1.89, 4.19, 6.68], [10.05, 8.29, 3.69]]}}, "density": {"method": "The volume that VASP's r²SCAN+rVV10 gave after the learned potential's quench.", "known_error": "It was 4% from the measured density (root mean square) in 45 oxide glasses and dense films.", "g_per_cm3": 2.3}, "thermal_conductivity": {"method": "Calculated by the harmonic theory of Allen and Feldman, in r²SCAN+rVV10 without spin, by our plane-wave PAW DFT code. That relaxed the cell's atoms again at its volume, to 0.003 eV/Å, and found its force constants by perturbation theory, at 500 eV and Γ. They were interpolated to 4×4×4 wavevectors, with the long-ranged forces of the Born charges. A mode's diffusivity sums its couplings to the others by the heat flux, and we gave that sum's delta function a Gaussian's standard deviation of 1.5 meV, which is four spacings of the lower half of the modes. The modes have Bose–Einstein statistics, and the structure is frozen at every temperature. Anharmonicity, the long free paths of sound waves, any electrons' heat and a film's interfaces are left out.", "known_error": "It usually reads low, and it failed its check on films. For about 55 bulk oxide glasses at room temperature, it gave a median 0.8 of the measured value, and 0.65 to 1.1 for eight in ten. About a quarter of those were measured as diffusivities, which we multiplied by our own heat capacities. For 19 oxide and nitride films the median was 0.8 too, but that range was 0.5 to 1.6, and it predicted the changes between one laboratory's films no better than assuming none. In–Zn and In–Ga–Zn oxides read 0.45 to 0.75, and no oxide of Hf or Zr could be checked. Other temperatures are nearly unchecked, and the cold values can be much lower still, as Si₃N₄'s was at 100 K.", "at_300_k_w_per_m_k": 0.892, "along_x_y_and_z_at_300_k_w_per_m_k": [0.942, 0.881, 0.853], "by_temperature_w_per_m_k": {"100 K": 0.455, "150 K": 0.624, "200 K": 0.742, "250 K": 0.828, "300 K": 0.892, "400 K": 0.981, "500 K": 1.04, "600 K": 1.07}}, "dielectric_response": {"method": "Perturbation theory in r²SCAN+rVV10 by our DFT code, on a shifted 2×2×2 mesh, with the ions' part from the harmonic modes at Γ. One soft mode can dominate that part in a cell.", "known_error": "These weren't themselves checked against measurements. In 356 oxide cells both constants were a median 2% above those of a method in VASP, whose static constant erred by about 25% against measured oxides. That one was 1.6 to 1.8 times too high for five of nine films with much La or Zr, and only 0.4 to 0.6 of the four highest measured constants, those of Nb₂O₅, SrTa₂O₆, LaLuO₃ and a bismuth borate.", "electronic_dielectric_constant": 2.21, "static_dielectric_constant": 4.18, "mean_born_charges_e": {"Al": 2.69, "B": 2.21, "O": -1.58, "P": 3.53, "Si": 3.31}}, "notes_on_the_results": {"caution": ["In this cell, as last relaxed in r²SCAN+rVV10 by our DFT code, boron has only two neighbours within 2 Å at 1 of 3 sites. The learned potential's fast quench often leaves such atoms, which a real glass needn't have. In r²SCAN+rVV10, cells with them typically have a harmonic mode at 1,800 to 2,100 cm⁻¹, which cells without them lack."]}, "run_times": ["r²SCAN+rVV10 relaxation, perturbation theory with a field and Allen–Feldman sums in our DFT code (100 atoms): 420 s on 16 vCPUs (AMD EPYC)."]}